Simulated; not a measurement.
{"formula": "Ba2Sr8Mg", "space_group": "P4/mmm", "property": "magnetic ground state among collinear orders", "method": {"name": "r²SCAN", "program": "dft", "known_error": "On metals with no moment on V to Ni or in an f shell in our tests, it told rightly whether a magnet has a net moment or is an antiferromagnet in 4 of 7, gave moments to 7 of 18 that have no magnetic order, and made weak magnets' moments several times too large. Its competing phases and elements may have used any of our builds. Put on one zero, their energies agreed within 0.13 meV per atom in nine of ten, but about one magnetic run in fifty ended in another state."}, "notes": ["The moments are spins alone, and a site's is that within a sphere whose radius is about 0.4 of its atom's shortest bond.", "A label such as Sr3 counts that element's sites, in the structure's order."], "caution": "Some of these results are doubtful; see the notes after them.", "structure": {"cell": {"a": 5.895, "c": 17.769}, "sites": [["Ba", "2g", 0, 0, 0.3077], ["Sr", "2e", 0, 0.5, 0.5], ["Sr", "2h", 0.5, 0.5, 0.3094], ["Sr", "4i", 0, 0.5, 0.1176], ["Mg", "1a", 0, 0, 0]], "relaxed_in": "r²SCAN", "starting_structure": "a calculated one from the Alexandria database"}, "values": {"magnetic_order": "antiferromagnetic", "kind_of_order_is_decided_in_this_method": false, "net_moment_μB_per_formula_unit": 0.0}, "ground_state": {"method": "r²SCAN", "program": "dft", "energy_above_hull_meV_per_atom": 54}, "notes_on_the_results": {"notes": ["By their coarse meshes of k-points, the list's energies can be several meV off.", "The magnetic order is undecided, since the orders that were compared may have ended in different structures or states. The values are for the one that ends lowest. Spins are parallel out to 17.69 Å, and opposed in all of the Mg–Mg pairs at 17.77 Å and in none at 18.64 Å. The spins form alternating (001) layers, 17.8 Å apart. DFT often gives a metal weak moments that the real one lacks, so this one's may not be real.", "This is the lowest state found from 13 collinear starts. The list's distances and energies, per Mg, are from rougher runs with fewer k-points, on one structure close to the final one. With the two compared states relaxed and with the full k-points, this state lies 216 meV per Mg below parallel spins.", "Parallel spins lie far closer to this order in the list, so they have a lower state than the one that was relaxed. The final difference is then too large for a coupling of the spins."]}}